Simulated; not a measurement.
{"formula": "BaCu2GeS4", "space_group": "P3_121", "property": "relaxed structure and ground state", "method": {"name": "vdW-DF3-opt2", "program": "VASP 6.6.1", "in_general": "The crystal is relaxed with density functional theory in VASP, a plane-wave PAW code, using vdW-DF3-opt2, a nonlocal van der Waals functional, with spin. DFT starts from a learned potential's guess (PET-MAD or PET-OMat) where that lies near the starting structure, and from the starting structure too where the guess goes far. A few collinear magnetic orders are tried wherever a moment survives, and the relaxation keeps the starting symmetry unless such an order lowers it. All this is at 0 K, for perfectly ordered crystals, without zero-point energy, spin–orbit coupling or a Hubbard U. VASP gives the energies, forces and stresses, and our own optimiser moves the atoms and the cell, with the stress corrected for the finite cutoff."}, "values": {"volume_Å3_per_atom": 21.53, "density_g_per_cm3": 4.49, "formation_energy_eV_per_atom": -0.889, "band_gap_eV": 1.0, "least_direct_gap_eV": 1.0, "magnetic_order": "none"}, "structure": {"cell": {"a": 6.218, "c": 15.432}, "sites": [["Ba", "3a", 0.4356, 0, "1/3"], ["Cu", "6c", 0.0689, 0.4172, 0.4222], ["Ge", "3b", 0.2895, 0, "5/6"], ["S", "6c", 0.0432, 0.5324, 0.0518], ["S", "6c", 0.097, 0.7627, 0.4975]], "relaxed_in": "vdW-DF3-opt2", "starting_structure": "a measured one from the Crystallography Open Database", "before_relaxation": {"space_group": "P3_1", "cell": {"a": 6.215, "c": 15.534}, "sites": [["Ba", "3a", 0, 0.4363, 0], ["Cu", "3a", 0.0746, 0.4109, 0.7561], ["Cu", "3a", 0.4083, 0.075, 0.9097], ["Ge", "3a", 0, 0.286, 0.4991], ["S", "3a", 0.0379, 0.5199, 0.3892], ["S", "3a", 0.0931, 0.7626, 0.8316], ["S", "3a", 0.3298, 0.2375, 0.5051], ["S", "3a", 0.5166, 0.037, 0.2816]]}}, "measured": ["Measured at an unlisted temperature, in space group P3_1: a = 6.215 Å and c = 15.534 Å (Zeitschrift für Naturforschung B 34, 386, 1979; COD 7221250). The relaxed volume is 0.6% smaller. The relaxed crystal is more symmetric than the measured one: its cell's shape differs by strains of up to 0.5%, and its atoms are displaced by up to 0.09 Å."], "notes_on_the_results": {"notes": ["Relaxed BaCu₂GeS₄: space group P3_121, 24 atoms in the primitive cell, 21.53 Å³ per atom, 4.49 g/cm³", "The crystal began in space group P3_1 with 24 atoms in the primitive cell, and ended within 0.03 Å of this higher symmetry.", "Neighbours: Ba has 8 S (2 at 3.15, 4 at 3.18 and 2 at 3.25 Å). Cu has 4 S at 2.31 to 2.39 Å [CuS₄, with angles of 96 to 132°]. Ge has 4 S at 2.26 Å [GeS₄ tetrahedron, angles 105 to 116°]. S1 has 1 Ge at 2.26 Å, 2 Cu at 2.32 and 2.39 Å and 2 Ba at 3.18 and 3.25 Å. S2 has 1 Ge at 2.26 Å, 2 Cu at 2.31 and 2.37 Å and 2 Ba at 3.15 and 3.18 Å. The shortest Ba–Cu distance is 3.46 Å, Cu–Ge 3.66 Å and Ba–Ge 3.98 Å.", "DFT ends in this structure both from the starting structure and from a learned potential's guess.", "Formation energy: −0.889 eV per atom, from bcc Ba (space group Im-3m), fcc Cu (space group Fm-3m), Ge (space group Fd-3m) and orthorhombic S₈ (space group Fddd).", "Magnetism: no moments survive from a start with parallel spins.", "Band gap (vdW-DF3-opt2): 1.00 eV, direct, at Γ."], "on_the_method": {"caveats": ["It was published in P3₁, but has P3₁21 within 0.1 Å."]}}, "run_times": {"this_calculation": ["The learned potential PET-MAD, first guess at the structure, which DFT may not use (24 atoms): 11 s on 4 vCPUs (Intel Xeon).", "VASP, vdW-DF3-opt2 single point, 2 runs (24 atoms, 9 k-points, spin-polarised, light settings): 69 to 73 s each on 32 vCPUs (AMD EPYC).", "The learned potential PET-OMat, finite-difference Hessian to precondition DFT's relaxation, 3 runs (24 atoms): 9 to 14 s each on 4 vCPUs (AMD EPYC), summing to 36 s.", "VASP, vdW-DF3-opt2 relaxation, 3 runs (24 atoms): from 6.4 min (9 k-points, 6 steps) to 11 min (50 k-points, 5 steps) on 32 vCPUs (AMD EPYC), summing to 24 min.", "VASP, vdW-DF3-opt2 single point with band energies (24 atoms, 32 k-points, bands at 57 k-points): 7.6 min on 32 vCPUs (AMD EPYC).", "Together these used 18 vCPU-hours."]}}